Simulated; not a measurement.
{"formula": "Y2HfO5", "space_group": "Cmcm", "property": "infrared spectrum", "method": {"name": "r²SCAN, from the harmonic vibrations at Γ and the Born charges", "program": "dft", "known_error": "In our tests of r²SCAN on 200 measured infrared and Raman lines of 41 crystals, half of the frequencies were within 1.6% and nine in ten within 7%, soft ones worst, but no intensity was compared with a measurement."}, "notes": ["By symmetry, the optical modes are 8Ag + 5B1g + 3B2g + 8B3g, seen in Raman spectra alone; 7B1u + 7B2u + 4B3u, seen in infrared spectra alone; and 3Au, seen in neither.", "Only a few kinds of bond are examined in naming a mode's motion, so it may also stretch others.", "The lines are at their harmonic, transverse frequencies. Stability away from Γ wasn't calculated. Intensities are areas, averaged over directions and for a mole of the formula as it's written. A relative one has the largest as 100, and is null where symmetry forbids the line. Brackets give the direction of the field that is absorbed. Only the main shares of the kinetic energy are given.", "The values leave out spin–orbit coupling.", "The remaining notes are on the crystal's structure and ground state.", "The gap in r²SCAN is typically 20 to 30% too narrow, by our tests."], "caution": "The crystal's structure or ground state is in some doubt; see the notes after the results.", "structure": {"cell": {"a": 4.091, "b": 11.187, "c": 10.835}, "sites": [["Y", "8f", 0, 0.1395, 0.0662], ["Hf", "4c", 0, 0.8232, 0.25], ["O", "4c", 0, 0.2654, 0.25], ["O", "8f", 0, 0.0486, 0.6191], ["O", "8f", 0, 0.2909, 0.5875]], "relaxed_in": "r²SCAN", "starting_structure": "a calculated one from the Materials Project"}, "values": {"infrared_active_lines": 18, "strongest_line_cm-1": 406, "its_intensity_km_per_mol": 2103, "total_intensity_km_per_mol": 7379, "highest_polar_longitudinal_frequency_cm-1": 771, "lines": [{"frequency_cm-1": 74, "symmetry": "B1g", "relative_intensity": null, "raman_active": true, "kinetic_energy": "Hf 83%"}, {"frequency_cm-1": 101, "symmetry": "Ag", "relative_intensity": null, "raman_active": true, "kinetic_energy": "Hf 77%"}, {"frequency_cm-1": 108, "symmetry": "B1u (∥ c)", "relative_intensity": 0, "raman_active": false, "kinetic_energy": "Y 75%, O 24%"}, {"frequency_cm-1": 112, "symmetry": "Au", "relative_intensity": null, "raman_active": false, "kinetic_energy": "Y 82%, O 18%"}, {"frequency_cm-1": 116, "symmetry": "B2g", "relative_intensity": null, "raman_active": true, "kinetic_energy": "O 90%"}, {"frequency_cm-1": 125, "symmetry": "B3u (∥ a)", "relative_intensity": 2, "raman_active": false, "kinetic_energy": "Hf 55%, Y 40%"}, {"frequency_cm-1": 138, "symmetry": "B3g", "relative_intensity": null, "raman_active": true, "kinetic_energy": "Hf 51%, Y 44%"}, {"frequency_cm-1": 157, "symmetry": "B1g", "relative_intensity": null, "raman_active": true, "kinetic_energy": "Y 70%, O 28%"}, {"frequency_cm-1": 173, "symmetry": "B2g", "relative_intensity": null, "raman_active": true, "kinetic_energy": "Y 85%"}, {"frequency_cm-1": 177, "symmetry": "B3g", "relative_intensity": null, "raman_active": true, "kinetic_energy": "Y 49%, Hf 36%"}, {"frequency_cm-1": 181, "symmetry": "Au", "relative_intensity": null, "raman_active": false, "kinetic_energy": "O 91%"}, {"frequency_cm-1": 184, "symmetry": "B2u (∥ b)", "relative_intensity": 0, "raman_active": false, "kinetic_energy": "Y 75%"}, {"frequency_cm-1": 188, "symmetry": "B1g", "relative_intensity": null, "raman_active": true, "kinetic_energy": "O 71%"}, {"frequency_cm-1": 194, "symmetry": "Ag", "relative_intensity": null, "raman_active": true, "kinetic_energy": "Y 98%"}, {"frequency_cm-1": 195, "symmetry": "B2u (∥ b)", "relative_intensity": 0, "raman_active": false, "kinetic_energy": "Y 50%, Hf 34%, O 16%"}, {"frequency_cm-1": 220, "symmetry": "B3u (∥ a)", "relative_intensity": 5, "raman_active": false, "kinetic_energy": "O 94%"}, {"frequency_cm-1": 228, "symmetry": "B1u (∥ c)", "relative_intensity": 0, "raman_active": false, "kinetic_energy": "Y 49%, Hf 47%"}, {"frequency_cm-1": 249, "symmetry": "B3g", "relative_intensity": null, "raman_active": true, "kinetic_energy": "Y 84%"}, {"frequency_cm-1": 261, "symmetry": "B1u (∥ c)", "relative_intensity": 38, "raman_active": false, "kinetic_energy": "O 82%, Y 15%"}, {"frequency_cm-1": 277, "symmetry": "Ag", "relative_intensity": null, "raman_active": true, "kinetic_energy": "Y 63%, O 31%"}, {"frequency_cm-1": 299, "symmetry": "B2u (∥ b)", "relative_intensity": 7, "raman_active": false, "kinetic_energy": "O 84%"}, {"frequency_cm-1": 316, "symmetry": "B1u (∥ c)", "relative_intensity": 59, "raman_active": false, "kinetic_energy": "O 78%"}, {"frequency_cm-1": 334, "symmetry": "Ag", "relative_intensity": null, "raman_active": true, "kinetic_energy": "O 68%, Y 21%"}, {"frequency_cm-1": 348, "symmetry": "B3g", "relative_intensity": null, "raman_active": true, "kinetic_energy": "O 82%, Y 18%"}, {"frequency_cm-1": 364, "symmetry": "B2u (∥ b)", "relative_intensity": 37, "raman_active": false, "kinetic_energy": "O 88%"}, {"frequency_cm-1": 377, "symmetry": "B3g", "relative_intensity": null, "raman_active": true, "kinetic_energy": "O 96%"}, {"frequency_cm-1": 379, "symmetry": "Ag", "relative_intensity": null, "raman_active": true, "kinetic_energy": "O 92%"}, {"frequency_cm-1": 406, "symmetry": "B3u (∥ a)", "relative_intensity": 100, "raman_active": false, "kinetic_energy": "O 87%", "motion": "stretches Hf–O"}, {"frequency_cm-1": 417, "symmetry": "B1g", "relative_intensity": null, "raman_active": true, "kinetic_energy": "O 92%", "motion": "stretches Hf–O"}, {"frequency_cm-1": 419, "symmetry": "B1u (∥ c)", "relative_intensity": 9, "raman_active": false, "kinetic_energy": "O 97%"}, {"frequency_cm-1": 425, "symmetry": "Ag", "relative_intensity": null, "raman_active": true, "kinetic_energy": "O 100%", "motion": "stretches Hf–O"}, {"frequency_cm-1": 436, "symmetry": "B2u (∥ b)", "relative_intensity": 52, "raman_active": false, "kinetic_energy": "O 91%", "motion": "stretches Hf–O"}, {"frequency_cm-1": 457, "symmetry": "B3g", "relative_intensity": null, "raman_active": true, "kinetic_energy": "O 94%"}, {"frequency_cm-1": 469, "symmetry": "B3g", "relative_intensity": null, "raman_active": true, "kinetic_energy": "O 99%", "motion": "stretches Hf–O"}, {"frequency_cm-1": 476, "symmetry": "Ag", "relative_intensity": null, "raman_active": true, "kinetic_energy": "O 99%"}, {"frequency_cm-1": 484, "symmetry": "B1u (∥ c)", "relative_intensity": 0, "raman_active": false, "kinetic_energy": "O 98%", "motion": "stretches Hf–O"}, {"frequency_cm-1": 502, "symmetry": "Au", "relative_intensity": null, "raman_active": false, "kinetic_energy": "O 90%"}, {"frequency_cm-1": 536, "symmetry": "B2g", "relative_intensity": null, "raman_active": true, "kinetic_energy": "O 95%"}, {"frequency_cm-1": 548, "symmetry": "B3u (∥ a)", "relative_intensity": 5, "raman_active": false, "kinetic_energy": "O 96%", "motion": "stretches Hf–O"}, {"frequency_cm-1": 550, "symmetry": "B2u (∥ b)", "relative_intensity": 2, "raman_active": false, "kinetic_energy": "O 93%"}, {"frequency_cm-1": 569, "symmetry": "B1g", "relative_intensity": null, "raman_active": true, "kinetic_energy": "O 98%"}, {"frequency_cm-1": 594, "symmetry": "B1u (∥ c)", "relative_intensity": 15, "raman_active": false, "kinetic_energy": "O 98%", "motion": "stretches Hf–O"}, {"frequency_cm-1": 691, "symmetry": "B3g", "relative_intensity": null, "raman_active": true, "kinetic_energy": "O 95%", "motion": "stretches Hf–O"}, {"frequency_cm-1": 704, "symmetry": "B2u (∥ b)", "relative_intensity": 19, "raman_active": false, "kinetic_energy": "O 97%", "motion": "stretches Hf–O"}, {"frequency_cm-1": 715, "symmetry": "Ag", "relative_intensity": null, "raman_active": true, "kinetic_energy": "O 99%", "motion": "stretches Hf–O"}]}, "ground_state": {"method": "r²SCAN", "program": "dft", "energy_above_hull_meV_per_atom": 50, "magnetic_order": "none"}, "notes_on_the_results": {"notes": ["The Born charges, as means over directions and each element's atoms, are 3.61 for Y, 4.89 for Hf and −2.42 for O. A line's dipole needn't follow from the mean Born charges, since their principal values run from −3.93 to −0.99 for O.", "The remaining notes are on the crystal's structure and ground state.", "Another structure of this formula, one from the Materials Project in space group Pnma, lies 18 meV per atom below the crystal."]}, "run_times": {"this_property": ["r²SCAN DFPT Γ-point phonons, permittivity and Born charges with their ground state (16 atoms, 48 k-points, further k-points of its own for the field's response): 43 s on 16 vCPUs (AMD EPYC)."]}}